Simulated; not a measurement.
{"property": "core-level binding energies and their shifts (XPS)", "surface": "hydroxylated monoclinic HfO₂(-111), with 2.3 terminal OH and 2.3 bridging OH per nm²", "species": "What this step leaves on the surface.", "step": "Co-reactant's ligand exchange, on hydroxylated monoclinic HfO₂(-111), with 2.3 terminal OH and 2.3 bridging OH per nm²: first ZrCp(NMe₂)₃ binds at O–H and loses NMe₂ as HNMe₂; and in this step H₂O replaces the grafted group's NMe₂ with OH, releasing HNMe₂", "equation": "O–Zr(C₅H₅)(NMe₂)₂* + H₂O → O–Zr(C₅H₅)(NMe₂)(OH)* + HNMe₂", "notation": "A star marks what is bound to the surface. The atoms before a grafted atom count the surface's hydrogens that its ligands have taken, and it may be bonded to more. Cp is cyclopentadienyl and NMe₂ is dimethylamido.", "molecules": ["ZrCp(NMe₂)₃, (cyclopentadienyl)tris(dimethylamido)zirconium", "H₂O, water", "HNMe₂, dimethylamine"], "structure_from": "r²SCAN+rVV10 in our DFT code relaxed it, after a search with a learned potential. In that functional the step's energy is -1.05 eV, where a negative one is downhill. That doesn't show that the step occurs, and the product may have lower forms.", "series": ["Core levels after a step on several surfaces: first ZrCp(NMe₂)₃ binds at X–H and loses NMe₂ as HNMe₂; and in this step H₂O replaces the grafted group's NMe₂ with OH, releasing HNMe₂, changing the surface", "Core levels after a step on hydroxylated monoclinic HfO₂(-111), with 2.3 terminal OH and 2.3 bridging OH per nm²: first M(C₅H₅)(NMe₂)₃ binds at O–H and loses NMe₂ as HNMe₂; and in this step H₂O replaces the grafted group's NMe₂ with OH, releasing HNMe₂, changing the central atom M", "Core levels after a step on hydroxylated monoclinic HfO₂(-111), with 2.3 terminal OH and 2.3 bridging OH per nm²: first a precursor of Zr binds at O–H and loses NMe₂ as HNMe₂; and in this step H₂O replaces the grafted group's NMe₂ with OH, releasing HNMe₂, changing the rest of the precursor"], "slab": "The slab was cut from the bulk crystal, with 3 trilayers, of which the lowest is held. Water was split on it, at places that were sought with the learned potential PET-MAD and ranked in r²SCAN+rVV10. Its back has the same ending, which is held too. Here its cell has 79 O, 36 Hf, 23 H, Zr, 7 C and N in all, on 1.31 nm², which makes 0.76 of the added species per nm². A terminal OH can lean over to bridge two Hf at almost no change of energy, so an adsorbate can move it. On the like face of ZrO₂ every OH is bridging.", "definition": "A binding energy is the energy that takes one electron out of that atom's core shell, with the other electrons relaxed and the nuclei held, as in the main line of an X-ray photoelectron spectrum (XPS). It counts from the clean face's vacuum level, with the substrate's own lines held where they are on the clean face, as spectra are aligned in practice. A measured spectrum counts from the sample's Fermi level, and so lies several eV lower, so it's the distances between the lines here, the substrate's included, that compare with one. A shift is this line less the other, so that a positive one is a higher binding energy. Its initial-state part is the change in the depth of the shell's Kohn–Sham level without a hole, and its final-state part is the rest, which is negative where the hole is better screened. Satellites, multiplets and vibrations are left out.", "method": "Plane-wave PAW DFT in VASP 6.6.1, in r²SCAN, HSE06 and PBEsol, all on that one structure, with a cutoff of 450 eV, real-space projectors, Gaussian smearing of 0.05 eV, the Γ point, and the Coulomb kernel cut off across the vacuum. The PAW files are O, Hf_sv_GW, H, Zr_sv, C and N_GW. Each energy is the difference of two self-consistent total energies, with and without the hole (ΔSCF). The hole is spherical and has no spin, and the rest of the core is frozen. The runs have no spin. The electron leaves the slab. Our own classical correction turns the thin slab, with a hole in every cell, into a thick solid with one hole. It treats the hole as a charge in a layered dielectric (after Komsa and Pasquarello, Phys. Rev. Lett. 110, 095505, 2013), whose permittivity is the slab's own answer to a field in r²SCAN. With a hole the bands' fillings are held, with few or no empty bands, so VASP's warnings of too few bands and of their order are expected. The energy is minimised until a step gains under 3 meV, or for at most 16 steps (twice, if those still gain over 30), in PBEsol from the ground state's orbitals, and then in each other functional from the last one's. That aims at the state which grows out of the ground state, though where the hole pulls an empty level down, electrons can drift into it. Charges are Bader's, from critic2, and count the hole's own. They're only a rough guide to a shift, since a hole makes its atom's basin swell, and the border between two atoms of one element moves easily. So a species' gain of Bader electrons overstates what the hole draws from the slab, most of all where its atom is bonded to the surface. A bond here is a distance within about 0.4 Å of the sum of two covalent radii.", "scale": "The calculation gives only differences, so each functional is made to match one measured line of each element, which no shift depends on: Zr 3d5/2 at 178.8 eV from the Fermi level in zirconium (as given by the X-Ray Data Booklet), with HSE06 made to match r²SCAN on ZrCl4 gas instead; O 1s at 539.9 eV in H2O gas (as given by Ozaki et al., 2016); N 1s at 405.52 eV in NH3 gas (as given by Jana and Herbert, 2023); C 1s at 290.84 eV in CH4 gas (as given by Wang and Chong, 2025); Hf 4f7/2 at 14.2 eV from the Fermi level in hafnium (as given by the X-Ray Data Booklet), with HSE06 made to match r²SCAN on HfCl4 gas instead. ", "known_errors": "Our lab check was on OH, water and small molecules on oxides, half of them on TiO₂. r²SCAN missed 14 measured shifts between two lines of one element in one sample by 0.30 eV on average, or 11% of their mean size (HSE06 by 0.31 eV and PBEsol by 0.29 eV), and by 1.1 at most, and had the right sign in 14 of the 14 of 0.2 eV or more. It missed 4 distances between lines of unlike elements by 0.34 eV on average, or 0.16% (HSE06 by 0.26 eV and PBEsol by 0.53 eV), and by 0.5 at most. That met our own marks. It had no case like this one, with such a species on this sort of substrate, so these values' errors may be larger. A transition metal's own line in a compound is less sure: r²SCAN missed 6 measured shifts of Ti, Cr, Fe and Co between gases by 0.45 eV on average, or 18% (HSE06 by 0.30 eV). The scale of Zr and Hf is set in a metallic crystal, and carries over to other materials less well. On such scales r²SCAN's binding energies of gases were off from measurements by -0.1 to +0.1 eV for Sn, -1.2 to -0.3 eV for Ti, -1.1 to -0.3 eV for Cr, +0.3 to +0.4 eV for Fe and +0.2 to +0.9 eV for Co (at most 0.3%), and no other element was tested. A distance between such a line and another element's has that error too, and shifts between like compounds should be surer. On the molecules by which we chose the PAW files, r²SCAN's shifts differed on average from those of all-electron PySCF, whose whole core relaxes, by 0.05 eV for Zr (2%; 4 molecules; 0.05 eV in the final-state part alone), 0.03 eV for O (2%; 8 molecules; 0.05 eV in the final-state part alone), 0.04 eV for N (1%; 8 molecules; 0.02 eV in the final-state part alone), 0.05 eV for C (1%; 10 molecules; 0.03 eV in the final-state part alone) and 0.04 eV for Hf (2%; 3 molecules; 0.25 eV in the final-state part alone). In tests on a few insulators and semiconductors, a line moved by 0.03 eV on average and 0.16 at most with the holes twice as far apart, at the same coverage (21 holes, in PBEsol); by 0.03 eV on average and 0.10 at most with a thicker slab (9 holes, in PBEsol); by 0.01 eV on average and 0.08 at most with a finer k-mesh (15 holes, in PBEsol); by 0.03 eV on average and 0.13 at most with a cutoff of 600 eV and exact projectors (9 holes, in r²SCAN). Between our thin slabs of one compound, the distance of the substrate's own lines from each other varies by up to about 0.4 eV (0.7 in SrTiO₃). No shift of a surface species from a free molecule was checked against measurements, and such a one also has the error of the face's vacuum level. The lines are for this coverage, and include the field of the species in the other cells. In three PBEsol tests outside metals, a quarter of the coverage moved a line by 0.14 to 0.37 eV, or 14 to 27% of the species' change to the vacuum level. A line also depends on its structure: bonds 0.02 Å shorter moved one molecule's Hf 4f by 0.22 eV.", "substrate": {"about": "Its own lines are of a hole on one atom near the clean slab's middle, which is only 5 Å under its outermost atoms, moved by their initial-state shifts to the mean of that element's atoms there.", "binding_energy_eV": {"Hf 4f7/2": {"r²SCAN": 21.33, "HSE06": 21.31, "PBEsol": 20.97}, "O 1s": {"r²SCAN": 535.2, "HSE06": 535.2, "PBEsol": 535.35}}, "standard_deviation_of_those_atoms'_levels_in_r²SCAN_eV": {"Hf": 0.05, "O": 0.21}, "electronic_permittivity_in_the_slab's_middle_in_r²SCAN": 4.5, "change_of_the_vacuum_level_from_the_clean_face's_in_r²SCAN_eV": -0.57}, "lines": [{"line": "Zr 3d5/2", "atom": "Zr1", "which_is": "Zr in C7H12NOZr, bonded to O, N and 5 C, and to 2 O of the surface", "atoms_like_it_with_itself": 1, "bond_lengths_ang": {"O": [2.13], "N": [2.21], "C": [2.56, 2.57, 2.58, 2.58, 2.59], "surface O": [1.94, 2.2]}, "height_over_the_clean_face's_outermost_heavy_atom_ang": 0.9, "binding_energy_eV": {"r²SCAN": 186.34, "HSE06": 186.3, "PBEsol": 186.05}, "shifts": [{"from": "free ZrCp(NMe2)3's Zr bonded to 3 N and 5 C", "eV": {"r²SCAN": 0.88, "HSE06": 0.9, "PBEsol": 0.87}, "initial-state_part_in_r²SCAN_eV": 1.64, "final-state_part_in_r²SCAN_eV": -0.76}], "in_r²SCAN": {"bader_charge_without_and_with_the_hole_e": [2.4, 2.32], "species'_gain_of_bader_electrons_with_the_hole": 0.41, "correction_for_the_hole's_images_already_included_eV": 2.77}}, {"line": "O 1s", "atom": "O2", "which_is": "O in C7H12NOZr, bonded to H and Zr, and to Hf of the surface", "atoms_like_it_with_itself": 1, "bond_lengths_ang": {"H": [0.96], "Zr": [2.13], "surface Hf": [2.16]}, "height_over_the_clean_face's_outermost_heavy_atom_ang": 0.5, "binding_energy_eV": {"r²SCAN": 537.18, "HSE06": 537.19, "PBEsol": 537.18}, "shifts": [{"from": "the substrate's own line", "eV": {"r²SCAN": 1.98, "HSE06": 2.0, "PBEsol": 1.83}, "initial-state_part_in_r²SCAN_eV": 1.0, "final-state_part_in_r²SCAN_eV": 0.98}, {"from": "free H2O's O bonded to 2 H", "eV": {"r²SCAN": -2.72, "HSE06": -2.71, "PBEsol": -2.72}, "initial-state_part_in_r²SCAN_eV": 0.63, "final-state_part_in_r²SCAN_eV": -3.35}], "in_r²SCAN": {"bader_charge_without_and_with_the_hole_e": [-1.34, -0.83], "species'_gain_of_bader_electrons_with_the_hole": 0.22, "correction_for_the_hole's_images_already_included_eV": 2.64}}, {"line": "N 1s", "atom": "N3", "which_is": "N in C7H12NOZr, bonded to 2 C and Zr, and to Hf of the surface", "atoms_like_it_with_itself": 1, "bond_lengths_ang": {"C": [1.47, 1.48], "Zr": [2.21], "surface Hf": [2.42]}, "height_over_the_clean_face's_outermost_heavy_atom_ang": 0.7, "binding_energy_eV": {"r²SCAN": 403.08, "HSE06": 403.17, "PBEsol": 403.23}, "shifts": [{"from": "free ZrCp(NMe2)3's N bonded to 2 C and Zr (the mean of 3 such atoms, at 402.79 eV in r²SCAN, which lie from 402.59 to 402.92)", "eV": {"r²SCAN": 0.29, "HSE06": 0.36, "PBEsol": 0.24}, "initial-state_part_in_r²SCAN_eV": 1.27, "final-state_part_in_r²SCAN_eV": -0.98}], "in_r²SCAN": {"bader_charge_without_and_with_the_hole_e": [-1.29, -1.21], "species'_gain_of_bader_electrons_with_the_hole": 0.22, "correction_for_the_hole's_images_already_included_eV": 2.7}}, {"line": "C 1s", "atom": "C4", "which_is": "C in C7H12NOZr, bonded to 3 H and N", "atoms_like_it_with_itself": 2, "bond_lengths_ang": {"H": [1.09, 1.1, 1.1], "N": [1.47]}, "height_over_the_clean_face's_outermost_heavy_atom_ang": 1.4, "binding_energy_eV": {"r²SCAN": 290.36, "HSE06": 290.41, "PBEsol": 290.29}, "shifts": [{"from": "free ZrCp(NMe2)3's C bonded to 3 H and N", "eV": {"r²SCAN": -0.45, "HSE06": -0.4, "PBEsol": -0.51}, "initial-state_part_in_r²SCAN_eV": 0.59, "final-state_part_in_r²SCAN_eV": -1.04}], "in_r²SCAN": {"bader_charge_without_and_with_the_hole_e": [0.35, -0.78], "species'_gain_of_bader_electrons_with_the_hole": 0.15, "correction_for_the_hole's_images_already_included_eV": 2.76}}, {"line": "C 1s", "atom": "C5", "which_is": "C in C7H12NOZr, bonded to H, 2 C and Zr", "atoms_like_it_with_itself": 5, "bond_lengths_ang": {"H": [1.08], "C": [1.41, 1.42], "Zr": [2.59]}, "height_over_the_clean_face's_outermost_heavy_atom_ang": 3.4, "binding_energy_eV": {"r²SCAN": 289.88, "HSE06": 290.01, "PBEsol": 289.93}, "shifts": [{"from": "free ZrCp(NMe2)3's C bonded to H, 2 C and Zr", "eV": {"r²SCAN": 0.04, "HSE06": 0.06, "PBEsol": 0.03}, "initial-state_part_in_r²SCAN_eV": 0.82, "final-state_part_in_r²SCAN_eV": -0.78}], "in_r²SCAN": {"bader_charge_without_and_with_the_hole_e": [-0.18, -1.27], "species'_gain_of_bader_electrons_with_the_hole": 0.2, "range_of_the_like_atoms'_initial-state_shifts_from_this_one_eV": [-0.07, 0.01], "correction_for_the_hole's_images_already_included_eV": 2.98}}, {"line": "Hf 4f7/2", "atom": "Hf6", "which_is": "surface Hf bonded to 6 O, and to N of the species", "atoms_like_it_with_itself": 1, "bond_lengths_ang": {"O": [2.09, 2.11, 2.11, 2.12, 2.18, 2.27], "species N": [2.42]}, "height_over_the_clean_face's_outermost_heavy_atom_ang": -1.8, "binding_energy_eV": {"r²SCAN": 21.35, "HSE06": 21.34, "PBEsol": 20.98}, "shifts": [{"from": "the substrate's own line", "eV": {"r²SCAN": 0.02, "HSE06": 0.04, "PBEsol": 0.01}, "initial-state_part_in_r²SCAN_eV": 0.04, "final-state_part_in_r²SCAN_eV": -0.02}], "in_r²SCAN": {"bader_charge_without_and_with_the_hole_e": [2.64, 2.76], "correction_for_the_hole's_images_already_included_eV": 2.44}}, {"line": "O 1s", "atom": "O7", "which_is": "surface O bonded to 3 Hf, and to Zr of the species", "atoms_like_it_with_itself": 1, "bond_lengths_ang": {"Hf": [2.18, 2.25, 2.28], "species Zr": [2.2]}, "height_over_the_clean_face's_outermost_heavy_atom_ang": -1.2, "binding_energy_eV": {"r²SCAN": 535.13, "HSE06": 535.15, "PBEsol": 535.28}, "shifts": [{"from": "the substrate's own line", "eV": {"r²SCAN": -0.07, "HSE06": -0.05, "PBEsol": -0.07}, "initial-state_part_in_r²SCAN_eV": -0.07, "final-state_part_in_r²SCAN_eV": 0.0}], "in_r²SCAN": {"bader_charge_without_and_with_the_hole_e": [-1.35, -0.83], "correction_for_the_hole's_images_already_included_eV": 2.52}}, {"line": "Hf 4f7/2", "atom": "Hf8", "which_is": "surface Hf bonded to 6 O, and to O of the species", "atoms_like_it_with_itself": 1, "bond_lengths_ang": {"O": [2.02, 2.09, 2.13, 2.17, 2.23, 2.25], "species O": [2.16]}, "height_over_the_clean_face's_outermost_heavy_atom_ang": -1.6, "binding_energy_eV": {"r²SCAN": 21.49, "HSE06": 21.48, "PBEsol": 21.12}, "shifts": [{"from": "the substrate's own line", "eV": {"r²SCAN": 0.16, "HSE06": 0.17, "PBEsol": 0.15}, "initial-state_part_in_r²SCAN_eV": 0.04, "final-state_part_in_r²SCAN_eV": 0.12}], "in_r²SCAN": {"bader_charge_without_and_with_the_hole_e": [2.68, 2.83], "correction_for_the_hole's_images_already_included_eV": 2.44}}, {"line": "O 1s", "atom": "O9", "which_is": "surface O bonded to Hf, and to Zr of the species", "atoms_like_it_with_itself": 1, "bond_lengths_ang": {"Hf": [2.03], "species Zr": [1.94]}, "hydrogen_bonds": ["accepted from O, 1.83 Å from the H"], "height_over_the_clean_face's_outermost_heavy_atom_ang": 0.0, "binding_energy_eV": {"r²SCAN": 534.85, "HSE06": 534.81, "PBEsol": 535.0}, "shifts": [{"from": "the substrate's own line", "eV": {"r²SCAN": -0.36, "HSE06": -0.38, "PBEsol": -0.35}, "initial-state_part_in_r²SCAN_eV": -0.31, "final-state_part_in_r²SCAN_eV": -0.05}], "in_r²SCAN": {"bader_charge_without_and_with_the_hole_e": [-1.24, -0.77], "correction_for_the_hole's_images_already_included_eV": 2.63}}], "agreement_of_the_functionals": {"shifts_whose_sign_they_agree_on": 7, "shifts_whose_sign_they_disagree_on": 0, "other_shifts_within_0.1_eV_of_zero_in_one_or_more": 3, "their_mean_span": "0.06 eV, or 8% of the shifts' mean size"}, "clean_face's_top_atoms'_binding_energies_in_r²SCAN_eV": ["O bonded to H and Hf, 0.0 Å deep: 535.96", "Hf bonded to 7 O, 1.9 Å deep: 21.28", "Hf bonded to 7 O, 2.2 Å deep: 21.59", "O bonded to H and 2 Hf, 0.6 Å deep: 536.22", "O bonded to 3 Hf, 1.3 Å deep: 534.75", "O bonded to 3 Hf, 1.2 Å deep: 535.15", "Hf bonded to 6 O, 1.9 Å deep: 21.52", "O bonded to 4 Hf, 2.8 Å deep: 535.51", "O bonded to 3 Hf, 2.0 Å deep: 534.75", "O bonded to 3 Hf, 1.7 Å deep: 535.11", "O bonded to 3 Hf, 3.2 Å deep: 535.19"], "structure": {"about": "In Å, with z along the outward normal. The atoms with lines are numbered, and the rest of the species and the slab's nearest atoms follow.", "cell_ang": [[11.87, 0.0, 0.0], [-4.945, 11.033, 0.0], [0.0, 0.0, 25.0]], "atoms": ["Zr1 0.00 0.00 0.00", "O2 0.83 1.91 -0.44", "N3 1.14 -1.88 -0.25", "C4 0.88 -3.13 0.47", "C5 0.24 -0.57 2.51", "Hf6 1.01 -2.03 -2.66", "O7 0.58 0.04 -2.12", "Hf8 1.51 2.06 -2.48", "O9 -1.70 -0.12 -0.92", "C -1.76 0.31 1.86", "C -0.84 1.37 1.99", "C 0.40 0.82 2.40", "C -1.09 -0.89 2.16", "H -2.78 0.40 1.51", "H -1.06 2.41 1.81", "H 1.31 1.38 2.59", "H 0.99 -1.27 2.83", "H -1.52 -1.88 2.12", "C 2.42 -1.31 0.22", "H 2.48 -1.31 1.31", "H 3.27 -1.87 -0.17", "H 2.56 -0.28 -0.15", "H 1.57 -3.92 0.13", "H 1.03 -3.01 1.54", "H -0.15 -3.46 0.29", "H 0.60 2.74 -0.01", "H -2.56 -1.72 -1.15", "O 2.76 3.60 -2.87", "Hf -1.53 0.44 -2.87", "O 1.06 -2.22 -4.74", "O 2.47 1.01 -4.01", "O 2.12 -3.81 -2.82", "O -0.27 -3.61 -2.09", "O 3.04 -1.43 -2.64", "O -0.26 2.02 -3.66", "O 3.30 1.23 -1.57", "O 0.43 3.96 -2.09", "O -1.04 -1.52 -3.50", "O 3.90 -3.92 -0.92", "H 3.07 -5.42 -1.16", "H 4.75 -4.00 -0.47", "H 3.79 1.96 -1.13", "O -3.50 -0.11 -2.93", "O -3.08 -2.46 -1.53", "O 2.54 -6.17 -1.53", "O -2.59 2.27 -2.64", "Hf 4.10 -3.25 -2.86", "Hf 0.85 -5.42 -2.60", "Hf 4.23 0.18 -3.14", "Hf 1.67 5.44 -2.86"]}, "run_times": ["the ground state of a slab in VASP, in PBEsol and then r²SCAN and then HSE06, with its answer to a field (147 atoms): 4,066 s on 16 vCPUs (AMD EPYC).", "a core hole of a slab in VASP, in PBEsol and then r²SCAN and then HSE06, 9 runs (147 atoms): 2,086 to 4,518 s each on 16 vCPUs (AMD EPYC, Intel Xeon)."]}